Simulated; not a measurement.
{"formula": "K3Tl3RuO8", "space_group": "C2/m", "property": "magnetic ground state among collinear orders", "method": {"name": "r²SCAN", "program": "dft", "known_error": "On oxides and halides that come out as metals without a U in our tests, it told rightly whether a magnet has a net moment or is an antiferromagnet in 25 of 44, and gave moments to 32 of 38 that have no magnetic order. Its competing phases and elements may have used any of our builds. Put on one zero, their energies agreed within 0.13 meV per atom in nine of ten, but about one magnetic run in fifty ended in another state."}, "notes": ["The moments are spins alone, and a site's is that within a sphere whose radius is about 0.4 of its atom's shortest bond. That holds only a third to three quarters of a 4d or 5d ion's spin.", "A label such as O1 counts that element's sites, in the structure's order.", "The values with spin–orbit coupling rest on a further run, with no atom moved and the spins started along c. All the others leave it out.", "Without a U, r²SCAN can turn an insulating oxide or halide with moments into a metal.", "The magnetic orders were compared without spin–orbit coupling, which is strong on Ru, and can change which is lowest.", "r²SCAN can give a metal moments that are too large, or that the real one lacks, and can choose the wrong order."], "caution": "Some of these results are doubtful; see the notes after them.", "structure": {"cell": {"a": 11.609, "b": 6.82, "c": 7.326, "beta": 122.75}, "sites": [["K", "2a", 0, 0, 0], ["K", "4e", 0.25, 0.25, 0], ["Tl", "2d", 0, 0.5, 0.5], ["Tl", "4f", 0.25, 0.25, 0.5], ["Ru", "2c", 0, 0, 0.5], ["O", "4i", 0.2046, 0, 0.6756], ["O", "4i", 0.2767, 0, 0.3055], ["O", "8j", 0.0138, 0.2107, 0.3248]], "relaxed_in": "r²SCAN", "starting_structure": "a calculated one from the Alexandria database"}, "values": {"magnetic_order": "antiferromagnetic", "kind_of_order_is_decided_in_this_method": false, "net_moment_μB_per_formula_unit": 0.0, "site_moments_μB": {"Ru": [1.23, -1.23], "O1": [0.04, -0.04], "O2": [0.05, -0.05], "O3": [0.05, -0.05]}, "with_spin_orbit": {"sizes_of_spin_moments_μB": {"Ru": 1.22}}, "without_it_on_the_same_k_points": {"sizes_of_spin_moments_μB": {"Ru": 1.23}}, "list_of_orders": [{"order": "the ground state's order (spins opposed in none of the Ru–Ru pairs at 6.73 Å, all at 7.28 Å and all at 7.33 Å)", "energy_meV_per_magnetic_atom": -0.7}, {"order": "parallel spins", "energy_meV_per_magnetic_atom": 0}, {"order": "spins opposed in 1/4 of the Ru–Ru pairs at 6.73 Å, 1/4 at 7.28 Å and half at 7.33 Å", "energy_meV_per_magnetic_atom": 23}, {"order": "spins opposed in half of the Ru–Ru pairs at 6.73 Å, half at 7.28 Å and all at 7.33 Å", "energy_meV_per_magnetic_atom": 79}, {"order": "spins opposed in all of the Ru–Ru pairs at 6.73 Å, none at 7.28 Å and all at 7.33 Å", "energy_meV_per_magnetic_atom": 96}]}, "ground_state": {"method": "r²SCAN", "program": "dft", "energy_above_hull_meV_per_atom": 30}, "notes_on_the_results": {"notes": ["By their coarse meshes of k-points, the list's energies can be several meV off.", "The magnetic order is undecided, since the lowest states are too close to rank with confidence. One of them has a net moment of 2.0 μB per formula unit, and the values are for another. Spins are parallel out to 6.82 Å, and opposed in all of the Ru–Ru pairs at 7.28 Å and in all at 7.33 Å. The spins form alternating (001) layers, 6.2 Å apart. With its spins parallel, the net moment is 2.00 μB per formula unit, which counts the spin outside the spheres too.", "This is the lowest state found from eight collinear starts. The list's distances and energies, per Ru, are from rougher runs with fewer k-points, on the structure relaxed from parallel spins. With the full k-points, and relaxed only where that promised a gain, this state lies 0.7 meV per Ru below parallel spins. Relaxing this order promised next to no gain, so its structure is the one to which the parallel start relaxed. The list leaves out further states, from +79 up."]}}